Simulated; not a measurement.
{"formula": "C10H16", "space_group": "P-42_1c", "property": "electric field gradients and quadrupole couplings", "method": {"name": "r²SCAN+rVV10", "program": "dft", "known_error": "In our tests on 74 crystals, 83 quadrupole couplings of various elements lay typically 10% from the measured ones, and within 25% four times in five, though small ones can be far off."}, "notes": ["The gradients are for atoms at rest. Vzz is the tensor's principal value of largest size. A coupling is the size of eQVzz/h, for the isotope's tabulated quadrupole moment Q (Stone, IAEA, INDC(NDS)-0833, 2021). A site's number counts its element's sites in the structure's order.", "Our tests had no ²H. Where water or a CH₃, NH₃ or NH₄ group turns, a measured coupling is an average, and can be far smaller.", "The remaining notes are on the crystal's structure and ground state.", "In a crystal of molecules, the gap in r²SCAN+rVV10 was typically 35 to 45% narrower than by G₀W₀ in our tests."], "structure": {"cell": {"a": 6.528, "c": 8.593}, "sites": [["C", "4c", 0, 0, 0.2059], ["C", "8e", 0.0326, 0.1891, 0.1032], ["C", "8e", 0.1557, 0.7782, 0.9992], ["H", "8e", 0.023, 0.133, 0.7183], ["H", "8e", 0.0554, 0.3246, 0.1767], ["H", "8e", 0.1334, 0.6422, 0.926], ["H", "8e", 0.2084, 0.2501, 0.4292]], "relaxed_in": "r²SCAN+rVV10", "starting_structure": "a measured one from the Crystallography Open Database"}, "values": {"sites": {"C1": {"Vzz_1e21_V_per_m2": -0.3, "asymmetry": 0.25}, "C2": {"Vzz_1e21_V_per_m2": -0.188, "asymmetry": 0.22}, "C3": {"Vzz_1e21_V_per_m2": -0.28, "asymmetry": 0.45}, "H1": {"Vzz_1e21_V_per_m2": 2.73, "asymmetry": 0.01, "Vzz_axis": "towards a neighbouring C", "isotope": "2H", "quadrupole_coupling_size_MHz": 0.189, "highest_NQR_line_MHz": 0.142}, "H2": {"Vzz_1e21_V_per_m2": 2.71, "asymmetry": 0.0, "Vzz_axis": "towards a neighbouring C", "isotope": "2H", "quadrupole_coupling_size_MHz": 0.187, "highest_NQR_line_MHz": 0.141}, "H3": {"Vzz_1e21_V_per_m2": 2.73, "asymmetry": 0.01, "Vzz_axis": "towards a neighbouring C", "isotope": "2H", "quadrupole_coupling_size_MHz": 0.188, "highest_NQR_line_MHz": 0.142}, "H4": {"Vzz_1e21_V_per_m2": 2.74, "asymmetry": 0.01, "Vzz_axis": "towards a neighbouring C", "isotope": "2H", "quadrupole_coupling_size_MHz": 0.19, "highest_NQR_line_MHz": 0.143}}}, "ground_state": {"method": "r²SCAN+rVV10", "program": "dft", "energy_above_hull_meV_per_atom": 47, "magnetic_order": "none"}, "run_times": {"this_property": ["r²SCAN+rVV10 single point with electric field gradients (52 atoms, 96 k-points): 7 s on 16 vCPUs (AMD EPYC)."]}}